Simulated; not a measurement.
{"formula": "Ca3SiO5", "space_group": "P6_3mc", "property": "spontaneous polarisation and its reversal", "method": {"name": "r²SCAN, by the Berry phase along a path from a relaxed non-polar structure, at 0 K", "program": "The DFT code, with our own scripts for that structure, the path, the branch and the barrier", "known_error": "No measurement tests this route's polarisation, but those of 22 ferroelectric phases were typically 28% from the measured ones in our tests."}, "notes": ["The polarisation by this route is the change from the reference, a non-polar structure halfway to the reversed crystal, on the one branch that the Berry phase follows over 7 points of a path from there to the crystal, which are interpolated and not relaxed. It is the charge that this route carries, and one that moves other atoms, or turns whole molecules, can give another size or the opposite sign.", "The reference was relaxed with its symmetry held, and is given with its own axes, origin and order of sites.", "The shifts of the crystal's sites run from the reference to the crystal, and are measured from the mean of the O atoms.", "The reference is the top of the path. Another route could be easier.", "The ideal field comes from the path's steepest slope of the energy against the polarisation, with the whole crystal turning over at once. Real crystals switch at far lower fields, by moving the walls between domains, if they don't break down first.", "The remaining notes are on the crystal's structure and ground state.", "The gap in r²SCAN is typically 20 to 30% too narrow, by our tests."], "caution": "Some of these results are doubtful; see the notes after them.", "structure": {"cell": {"a": 7.193, "c": 5.464}, "sites": [["Ca", "6c", 0.1511, 0.8489, 0], ["Si", "2b", "1/3", "2/3", 0.464], ["O", "2a", 0, 0, 0.2573], ["O", "2b", "1/3", "2/3", 0.161], ["O", "6c", 0.2095, 0.7905, 0.5631]], "relaxed_in": "r²SCAN", "starting_structure": "a calculated one from the Materials Project"}, "values": {"spontaneous_polarisation_μC_per_cm2": null, "switching_barrier_upper_bound_meV_per_atom": 244, "polar_well_depth_upper_bound_meV_per_atom": 244, "ideal_switching_field_upper_bound_MV_per_cm": 75.9, "polarisation_by_this_route_μC_per_cm2": 61.2, "its_components_along_the_axes_μC_per_cm2": {"c": -61.2}, "quanta_between_branches_μC_per_cm2": {"c": 35.8}, "shifts_along_the_polarisation_Å": {"Ca": 0.39, "Si": 0.59, "O1": 0.35, "O2": -0.49, "O3": 0.05}, "reference_band_gap_eV": 1.95, "reference_energy_above_the_crystal_meV_per_atom": 244, "reference_structure": {"space_group": "P6_3/mmc", "cell": {"a": 7.329, "c": 5.179}, "sites": [["Ca", "6h", 0.8474, 0.6948, 0.25], ["Si", "2c", "1/3", "2/3", 0.25], ["O", "2a", 0, 0, 0], ["O", "2d", "1/3", "2/3", 0.75], ["O", "6h", 0.2081, 0.4162, 0.25]]}}, "ground_state": {"method": "r²SCAN", "program": "dft", "energy_above_hull_meV_per_atom": 28, "magnetic_order": "none"}, "notes_on_the_results": {"notes": ["The polarisation is given as this route's and not as the crystal's, since the route breaks covalent bonds of O and Si, and so doesn't show that a field could reverse the crystal.", "The path has a gap at every point that was calculated.", "The search went on to far references, which take a large shear, or a shift of over 1.2 Å for some atom or 0.56 Å as a root mean square, but any that DFT was given couldn't be relaxed, or changed too far as it relaxed.", "The remaining notes are on the crystal's structure and ground state.", "Another structure of this formula, one from the Materials Project in space group P-1, lies 12 meV per atom below the crystal."]}, "run_times": {"this_property": ["r²SCAN relaxation (18 atoms, 80 k-points, 6 steps): 15 s on 4 vCPUs (AMD EPYC).", "r²SCAN relaxation, 2 runs (18 atoms): 11 s (48 k-points, 2 steps) and 34 s (45 k-points, 25 steps) on 16 vCPUs (AMD EPYC).", "r²SCAN single point (18 atoms, 175 k-points): 11 s on 4 vCPUs (AMD EPYC).", "r²SCAN single point (18 atoms, 162 k-points): 10 s on 16 vCPUs (AMD EPYC).", "r²SCAN single point with band energies, 2 runs (18 atoms, 80 k-points): 12 s (bands at 12 k-points) and 15 s (bands at 36 k-points) on 4 vCPUs (AMD EPYC).", "r²SCAN single point with Berry-phase polarisation, 7 runs (18 atoms, 175 k-points): 32 to 48 s each on 4 vCPUs (AMD EPYC), summing to 5.1 min.", "Together these used 39 vCPU-minutes."]}}